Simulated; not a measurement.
{"formula": "CrO(PO4)", "space_group": "P-1", "property": "effective masses", "method": {"name": "r²SCAN+U without spin–orbit coupling or phonons, as the bare bands' conductivity masses, averaged over each edge's carriers at 300 K", "program": "The DFT code and BoltzTraP2 26.3.1"}, "notes": ["A carrier's mass is the harmonic mean over directions.", "The distance to the next band is the least at one k-point, among the states within 0.1 eV of the edge.", "The moments are held in their order, which a real crystal may have lost at 300 K. Another order, even of nearly the same energy, can halve or double a heavy mass.", "Values are capped at 50 mₑ. A heavier mass is only rough, and the interpolation's noise can make it far too light.", "These masses can depend strongly on the U, and with the same U two codes differed by a quarter in one of our tests. Real carriers in such a crystal may hop as small polarons, which are left out.", "The remaining notes are on the crystal's structure and ground state.", "In our tests on oxides, the gap in r²SCAN with a U missed measured ones by 0.5 eV on average, and was about as often too wide as too narrow.", "r²SCAN+U can choose the wrong magnetic order, or give one to a crystal that really has none."], "caution": "Some of these results are doubtful; see the notes after them.", "structure": {"cell": {"a": 6.898, "b": 7.202, "c": 7.195, "alpha": 86.93, "beta": 67.88, "gamma": 90.01}, "sites": [["Cr", "2i", 0.1893, 0.2799, 0.0438], ["Cr", "2i", 0.3021, 0.7838, 0.4415], ["P", "2i", 0.0394, 0.0901, 0.732], ["P", "2i", 0.4682, 0.4089, 0.264], ["O", "2i", -0.0054, 0.3621, 0.2009], ["O", "2i", 0.0428, 0.8196, 0.4213], ["O", "2i", 0.1169, 0.2502, 0.8213], ["O", "2i", 0.1371, 0.0248, 0.1043], ["O", "2i", 0.2276, 0.9674, 0.6299], ["O", "2i", 0.2896, 0.545, 0.3593], ["O", "2i", 0.3441, 0.4913, 0.8987], ["O", "2i", 0.3785, 0.2577, 0.172], ["O", "2i", 0.4596, 0.8806, 0.2482], ["O", "2i", 0.4692, 0.6897, 0.5755]], "relaxed_in": "r²SCAN+U (U = 1 eV on Cr)", "starting_structure": "a calculated one from the Alexandria database"}, "values": {"electron_mass_mₑ": "over 50", "electron_masses_by_direction_mₑ": {"at 3° from [1−11]": "over 50", "at 22° from [1−1−1]": "over 50", "at 6° from [110]": "over 50"}, "electron_density_of_states_mass_mₑ": 29, "effective_density_of_conduction_states_at_300_K_per_cm3": 3.9e+21, "distance_to_the_next_conduction_band_of_its_spin_eV": 0.0, "hole_mass_mₑ": 8.5, "hole_masses_by_direction_mₑ": {"at 5° from [1−10]": 5.0, "at 7° from [110]": 7.5, "at 4° from the normal to the ab plane": "over 50"}, "hole_density_of_states_mass_mₑ": 14, "effective_density_of_valence_states_at_300_K_per_cm3": 1.3e+21, "distance_to_the_next_valence_band_of_its_spin_eV": 0.0}, "ground_state": {"method": "r²SCAN+U", "program": "dft", "energy_above_hull_meV_per_atom": 35, "magnetic_order": "antiferromagnetic"}, "notes_on_the_results": {"notes": ["Electrons: 150 mₑ at 3° from [1−11], 190 at 22° from [1−1−1] and 320 at 6° from [110], with a harmonic mean of 200. Their density-of-states mass, with all bands and valleys, is 29.1 mₑ. At the edge's own wavevector, the next band of its spin lies 0.02 eV higher. Among the states within 0.1 eV of the edge, that vertical distance falls to zero.", "Holes: 4.95 mₑ at 5° from [1−10], 7.55 at 7° from [110] and 51 at 4° from the normal to the ab plane, with a harmonic mean of 8.48. Their density-of-states mass, with all bands and valleys, is 14.2 mₑ. At the edge's own wavevector, the next band of its spin lies 0.04 eV lower. Among the states within 0.1 eV of the edge, that vertical distance falls to zero.", "The gap of these bands, 1.89 eV, is well under HSE06's, 3.42, but HSE06 can overstate the gaps of such compounds, so either may be the nearer.", "The magnetic cell is twice as large as the crystal's primitive cell. That folds the bands, so the next band can be the same one, brought from another wavevector.", "The remaining notes are on the crystal's structure and ground state.", "Another structure of this formula, one from the Materials Project in space group P4/n, lies 8 meV per atom below the crystal."], "on_the_method": {"known_error": "We have no test on magnets or on bands as narrow as its electrons' and holes', whose masses depend strongly on the functional and the U, and whose real carriers often hop as small polarons."}}, "run_times": {"this_property": ["r²SCAN+U single point with band energies, 9 runs (56 atoms, 72 k-points, spin-polarised): from 55 s (bands at 2 k-points) to 4.0 min (bands at 160 k-points) on 16 vCPUs (AMD EPYC), summing to 22 min.", "BoltzTraP2, band interpolation and Boltzmann transport (56 atoms, 30 bands, 347 irreducible k-points): 15 s on 4 vCPUs (AMD EPYC).", "Together these used 5.9 vCPU-hours."]}}